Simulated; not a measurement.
{"formula": "NaHoS2", "space_group": "R-3m", "property": "relaxed structure and formation energy", "method": {"name": "r²SCAN", "program": "our DFT code", "known_error": "On compounds of trivalent lanthanides with 4f in the core in our tests, it missed measured volumes by 1.5% and five formation enthalpies by 0.1 eV per atom on average. Its competing phases and elements may have used one too. Put on one zero, their energies agreed within 0.13 meV per atom in nine of ten, but about one magnetic run in fifty ended in another state."}, "notes": ["A learned potential took the relaxation's first steps, and DFT finished it. No distortion of lower symmetry was looked for, except any that an order of spins or orbitals brings, so the crystal may be unstable against one.", "The hull is built from a list of measured and predicted phases of these elements, in the same method. Most of those were relaxed by a learned potential and then loosely by DFT, which in a few left the potential's cell as it was.", "Ho is calculated as trivalent, with its 4f electrons held in the core, so their moment and levels are left out. Its PAW file is pslibrary's, regenerated with an added f projector that was set by agreement with VASP.", "The gap in r²SCAN is usually too narrow, but the 4f levels that are left out, above all Pr's and Tb's, can really lie inside a wide gap, and make the real one narrower still."], "values": {"formation_energy_eV_per_atom": -2.147, "energy_above_hull_meV_per_atom": 0, "band_gap_eV": 2.68, "gap_is_direct": false, "least_direct_gap_eV": 3.53, "density_g_per_cm3": 4.69, "volume_Å3_per_atom": 22.32, "magnetic_order_without_4f_moments": "none", "dimensions_of_bonding": 3, "is_polar": false, "nearest_neighbours_Å": {"Ho–S": 2.73, "Na–S": 2.91}, "neighbours": {"Na": "6 S at 2.91 Å [NaS₆ octahedron, angles 86 to 94°]", "Ho": "6 S at 2.73 Å [HoS₆ octahedron]", "S": "3 Ho at 2.73 Å and 3 Na at 2.91 Å"}, "shortest_distances_of_other_pairs_Å": {"Na–Na": 3.95, "Ho–Ho": 3.95}, "lowest_mixture_of_other_formulas": [{"formula": "Ho2S3", "space_group": "Ia-3", "share_of_atoms": 0.625, "formation_energy_eV_per_atom": -2.403, "structure_is_by_analogy": true}, {"formula": "Na2S", "space_group": "Fm-3m", "share_of_atoms": 0.375, "formation_energy_eV_per_atom": -1.274, "structure_is_from": "the Materials Project"}], "energy_above_that_mixture_meV_per_atom": -167}, "measured": ["Measured at 293 K: a = 3.954 Å and c = 19.837 Å (Schleid and Lissner, European Journal of Solid State and Inorganic Chemistry 30, 829, 1993; COD 4030529). The relaxed volume is 0.3% smaller. In the measured cell, the relaxed fractional coordinates put every atom within 0.01 Å of its measured place.", "Measured: volume 22.39 Å³/atom (293 K, diffraction)."], "structure": {"cell": {"a": 3.949, "c": 19.832}, "sites": [["Na", "3a", 0, 0, 0], ["Ho", "3b", 0, 0, 0.5], ["S", "6c", 0, 0, 0.2424]], "relaxed_in": "r²SCAN", "before_relaxation": {"source": "a measured one from the Crystallography Open Database", "space_group": "R-3m", "cell": {"a": 3.954, "c": 19.837}, "sites": [["Na", "3a", 0, 0, 0], ["Ho", "3b", 0, 0, 0.5], ["S", "6c", 0, 0, 0.2425]]}}, "notes_on_the_results": {"notes": ["The formation energy is relative to bcc Na, hcp Ho (with weak ferromagnetic 5d moments in r²SCAN; another order or stacking of that metal may lie slightly lower) and orthorhombic S₈.", "Learned potentials relaxed some other structures of this formula and put them higher, and DFT didn't calculate them, so one may still be lower. The nearest are in space groups P6_3/mmc and I4_1/amd, and are estimated to lie about 25 and 35 meV per atom higher.", "The relaxed crystal is itself among the listed phases, one from the Materials Project, and the Materials Project or the COD lists a sample in its space group.", "Formation energies here have false steps from one lanthanide to the next. The energy above the hull mostly cancels these steps. These calculations overstate the lanthanides' contraction. In our r²SCAN tests against measured cells, insulators' volumes were typically 2% too large with Pr or Nd and 1 to 2% too small with Dy to Tm, against 0.5% too large with Y, La or Lu.", "No moments survive from a start with parallel spins.", "The band gap is indirect, from Γ to the zone-boundary point k = (0, 0.5, 1). The least direct gap lies at the zone-boundary point k = (0, 0.5, 1). Here k is in the reciprocal axes of the conventional cell."]}, "run_times": {"relaxation_and_ground_state": ["Our DFT code, r²SCAN single point, 2 runs (4 atoms): 5 s (108 k-points, spin-polarised) and 6 s (500 k-points) on 4 vCPUs (AMD EPYC).", "Our DFT code, r²SCAN relaxation (4 atoms, 108 k-points, 5 steps): 5 s on 4 vCPUs (AMD EPYC).", "Our DFT code, r²SCAN single point with band energies, 2 runs (4 atoms, 108 k-points): 5 s (bands at 88 k-points) and 5 s (bands at 8 k-points) on 4 vCPUs (AMD EPYC).", "Together these used 1.7 vCPU-minutes."]}}